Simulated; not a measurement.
{"material": "amorphous SiO₂/largely crystalline HfO₂ with an oxide layer of 75% Ge and 25% In", "family": "dipole layers between amorphous silica and largely crystalline hafnia", "design": {"dopant": "In", "codopant": "Ge", "share": 75}, "added_cations_1e14_per_cm2": {"Ge": 5.44, "In": 1.81}, "method": "Learned potentials made this structure. NEP89 quenched the two films, and PET-MAD relaxed them, and then, with every mass set to 25 u, melted the middle of the stack at 5000 K, held it at 3200 K for 4.5 ps, cooled it to 1400 K in 9 ps and then to 100 K, and relaxed it. r²SCAN at 500 eV (PAW, Γ point, dipole correction) then relaxed it for up to 12 steps, towards 0.12 eV/Å. Atoms tagged 0 stayed where the potentials put them, and those tagged 2 moved as one body. The undoped stacks' and crystalline oxides' values were calculated beforehand in the DFT code, with the same PAW files. A threshold shift is the vacuum step of a blank, which is the same stack with a layer of HfO₂, less this stack's.", "check_against_measurements": "This method missed its check: for six elements, differences between mean shifts were 0.32 V off, where 0.25 was allowed and predicting no change gives 0.44. That supports a large change's direction, and not its size. The other quantities are unchecked. No measured shift was compared for Ge. No measured shift was compared for In.", "limits": "There is no silicon channel, gate metal or fixed charge, and the layer was put at the interface by hand. The potentials have no explicit long-range electrostatics. PET-MAD's energies favour large dipoles more than r²SCAN's do, so it probably exaggerates differences between layers. The slab's free faces can set its gap. The melt's height is fixed by an assumed volume for each oxide, which the added thickness mostly repeats.", "note": "This is one small glass. Its step scatters from glass to glass by 0.6 to 1.2 V, depending on the layer, so only the mean of many is a prediction. A state's shares are as the DFT code divides it among the atoms, and another division would give other shares.", "zero_of_the_shifts": "The blank only adds HfO₂ to HfO₂, which should shift nothing, yet its vacuum step lies 0.26 ± 0.05 V from that of the stack with no layer, for an unknown cause. So the zero of these shifts is unsure by about that much, and those from the blank were mostly more negative than the measured ones. This layer's mean shift is negative from the blank and positive from the stack with no layer, so the calculation doesn't show which way it moves a threshold.", "threshold_shift_of_all_cells_V": {"mean": -0.107, "standard_error": 0.071, "cells": 124, "mean_from_the_stack_with_no_layer": 0.168}, "r2SCAN": {"vacuum_step_hafnia_less_silica_eV": -0.535, "slab_gap_eV": 2.785, "highest_filled_state_shares": {"O": 0.94, "Si": 0.0, "Hf": 0.05, "Ge": 0.0, "In": 0.0}, "lowest_empty_state_shares": {"O": 0.56, "Si": 0.02, "Hf": 0.08, "Ge": 0.16, "In": 0.19}, "threshold_shift_V": -1.024, "largest_force_left_eV_per_angstrom": 0.082, "dopants": {"Ge": {"effective_coordination_number": 4.11, "oxygen_bond_angstrom": 1.778, "share_of_its_oxygens_on_Si": 0.18, "share_of_its_oxygens_on_Hf": 0.68}, "In": {"effective_coordination_number": 4.82, "oxygen_bond_angstrom": 2.128, "share_of_its_oxygens_on_Si": 0.12, "share_of_its_oxygens_on_Hf": 0.75}}, "Si_O_Si_bridges": 44, "oxygens_on_one_Si": 8, "O_O_bonds": 0}, "structure_from_the_learned_potentials": {"cell_angstrom": [10.5, 10.5, 29.0], "elements": "O O Si O O O O Si Si O O Si O O O Si O O Si Si Si O O Si O O O Si O O Si Si O O O O O Si Si O O O Si Si O O Si O O Si O O O O O O O O O Si O Si Si O O O O Si Si O O Si O Hf O Hf O Hf Hf O O Hf Hf O O O O Hf O O O O O O O Hf O Hf O Hf O Hf O O Hf O O Hf O O O Hf O Hf O O O O O Hf O O O Hf O O O O Hf Hf O Hf Hf Hf O O O Hf O O O O O Hf O O O O Ge O O O Ge O O In Ge O In O Ge O O Ge O Ge O", "tags": "01110100010100111001001000001100110001001010111011101010000110101111011111221112112122221122211211111212211122222222111112111212122112122221122211111111111111111111111", "positions_angstrom": [[2.293, 9.936, 7.212], [7.864, 0.7, 10.137], [5.848, 8.327, 11.91], [0.803, 3.965, 13.786], [10.026, 10.475, 7.418], [6.911, 8.692, 17.884], [7.614, 9.796, 6.109], [3.198, 8.731, 6.618], [0.568, 2.601, 8.686], [1.715, 9.065, 11.699], [9.346, 1.275, 5.321], [3.018, 9.658, 12.429], [1.461, 1.271, 8.693], [9.196, 4.045, 5.452], [5.083, 2.756, 11.82], [6.646, 6.285, 9.818], [6.83, 9.522, 12.452], [6.15, 9.936, 8.264], [1.002, 10.329, 8.112], [4.85, 4.36, 11.633], [3.392, 6.002, 7.494], [3.493, 7.612, 7.771], [6.247, 7.142, 12.973], [0.441, 7.893, 5.818], [5.853, 1.203, 6.303], [0.282, 7.858, 7.459], [1.754, 5.787, 7.561], [6.083, 5.442, 6.76], [8.238, 6.231, 10.19], [5.273, 0.4, 10.547], [0.398, 6.431, 8.27], [9.341, 2.633, 6.241], [5.954, 5.073, 10.675], [3.374, 4.618, 11.0], [2.081, 8.043, 5.546], [0.166, 2.857, 7.144], [4.703, 9.292, 6.136], [3.052, 3.877, 9.592], [6.062, 10.117, 6.648], [10.09, 9.16, 5.237], [9.886, 5.736, 12.281], [6.029, 2.026, 8.764], [0.304, 5.513, 13.619], [9.2, 10.286, 6.012], [0.805, 9.347, 9.37], [1.477, 3.796, 9.273], [0.356, 9.326, 10.904], [9.614, 5.577, 7.674], [10.207, 0.252, 11.284], [4.265, 1.564, 11.052], [9.815, 2.41, 9.733], [6.267, 6.156, 8.203], [2.646, 9.537, 13.98], [4.55, 5.86, 6.293], [3.569, 2.35, 9.809], [10.116, 6.56, 5.306], [7.469, 5.895, 5.987], [5.995, 3.833, 6.764], [8.076, 2.392, 7.221], [6.409, 0.585, 9.422], [4.296, 8.732, 12.049], [9.087, 5.544, 6.098], [9.168, 1.406, 10.839], [3.85, 4.76, 8.464], [9.732, 8.202, 11.256], [8.385, 0.391, 14.406], [6.137, 7.731, 10.425], [9.63, 6.613, 10.939], [6.465, 2.39, 7.246], [8.902, 2.173, 12.285], [0.347, 6.393, 9.86], [5.381, 6.212, 13.94], [6.624, 9.621, 20.118], [0.968, 0.236, 19.646], [4.66, 0.571, 21.754], [8.152, 1.833, 23.333], [0.893, 3.168, 16.991], [1.048, 6.67, 19.806], [4.968, 5.83, 19.45], [6.398, 2.984, 23.762], [2.543, 1.972, 19.385], [6.028, 10.473, 18.256], [9.899, 4.419, 22.23], [5.855, 1.529, 19.454], [4.66, 5.821, 21.748], [9.906, 0.542, 23.707], [1.149, 0.576, 21.749], [4.654, 7.08, 23.33], [7.308, 8.887, 15.411], [0.635, 1.246, 14.216], [9.908, 8.234, 23.76], [8.156, 8.549, 21.946], [4.657, 8.548, 21.941], [2.857, 9.95, 20.168], [2.784, 4.524, 20.115], [4.653, 1.833, 23.333], [6.843, 6.724, 19.55], [8.139, 8.444, 19.494], [2.614, 0.928, 15.878], [4.432, 2.678, 19.799], [10.026, 8.798, 15.276], [1.15, 1.834, 23.332], [8.327, 3.524, 18.233], [1.149, 3.3, 21.94], [1.152, 7.084, 23.327], [2.645, 5.031, 15.655], [6.211, 5.589, 15.198], [9.318, 2.172, 17.257], [6.409, 0.543, 23.704], [4.652, 3.295, 21.938], [2.902, 5.791, 23.692], [9.905, 9.671, 22.233], [8.148, 5.826, 21.749], [2.901, 4.414, 22.228], [8.15, 3.3, 21.942], [1.144, 5.824, 21.747], [8.532, 6.082, 17.452], [7.97, 0.544, 17.283], [1.764, 7.83, 16.009], [1.255, 9.92, 15.316], [4.465, 3.985, 18.295], [2.903, 8.231, 23.758], [9.315, 8.551, 17.643], [1.761, 2.968, 15.219], [0.943, 5.784, 18.055], [6.403, 5.791, 23.706], [10.488, 1.896, 19.054], [6.403, 8.233, 23.763], [10.304, 6.96, 16.723], [6.408, 9.666, 22.236], [8.161, 0.576, 21.751], [1.242, 3.537, 19.001], [8.284, 5.169, 19.35], [6.401, 4.418, 22.232], [5.055, 6.323, 17.496], [9.9, 2.985, 23.76], [2.903, 0.542, 23.7], [8.154, 7.081, 23.334], [2.902, 2.983, 23.758], [6.258, 4.348, 20.121], [9.61, 7.001, 19.831], [1.155, 8.551, 21.936], [9.899, 5.792, 23.702], [2.906, 9.667, 22.233], [3.906, 2.909, 15.111], [4.195, 7.107, 14.604], [10.205, 4.512, 20.048], [4.277, 9.428, 17.856], [3.148, 8.734, 18.92], [4.802, 4.966, 13.119], [5.313, 1.344, 16.918], [5.301, 0.341, 14.315], [9.442, 1.763, 13.921], [10.12, 5.963, 15.029], [10.44, 0.349, 16.719], [4.617, 4.563, 16.343], [8.905, 9.752, 16.366], [9.152, 2.754, 15.32], [6.813, 7.068, 16.666], [3.247, 0.735, 12.007], [6.865, 10.03, 14.125], [1.365, 8.632, 18.701], [9.822, 9.754, 20.12], [4.347, 1.215, 15.54], [3.275, 7.131, 19.635], [2.538, 6.666, 14.94], [1.634, 6.472, 13.456]]}, "structure_after_r2SCAN": {"cell_angstrom": [10.5, 10.5, 29.0], "elements": "O O Si O O O O Si Si O O Si O O O Si O O Si Si Si O O Si O O O Si O O Si Si O O O O O Si Si O O O Si Si O O Si O O Si O O O O O O O O O Si O Si Si O O O O Si Si O O Si O Hf O Hf O Hf Hf O O Hf Hf O O O O Hf O O O O O O O Hf O Hf O Hf O Hf O O Hf O O Hf O O O Hf O Hf O O O O O Hf O O O Hf O O O O Hf Hf O Hf Hf Hf O O O Hf O O O O O Hf O O O O Ge O O O Ge O O In Ge O In O Ge O O Ge O Ge O", "tags": "01110100010100111001001000001100110001001010111011101010000110101111011111221112112122221122211211111212211122222222111112111212122112122221122211111111111111111111111", "positions_angstrom": [[2.293, 9.936, 7.212], [7.85, 0.695, 10.114], [5.758, 8.38, 11.862], [0.627, 4.04, 13.728], [10.026, 10.475, 7.418], [6.674, 8.853, 17.771], [7.614, 9.796, 6.109], [3.198, 8.731, 6.618], [0.568, 2.601, 8.686], [1.634, 9.09, 11.738], [9.346, 1.275, 5.321], [2.947, 9.722, 12.419], [1.461, 1.271, 8.693], [9.196, 4.045, 5.452], [5.052, 2.772, 11.796], [6.594, 6.316, 9.812], [6.748, 9.577, 12.369], [6.15, 9.936, 8.264], [1.002, 10.329, 8.112], [4.82, 4.377, 11.614], [3.392, 6.002, 7.494], [3.493, 7.612, 7.771], [6.16, 7.204, 12.922], [0.441, 7.893, 5.818], [5.853, 1.203, 6.303], [0.282, 7.858, 7.459], [1.754, 5.787, 7.561], [6.083, 5.442, 6.76], [8.184, 6.305, 10.144], [5.241, 0.415, 10.524], [0.398, 6.431, 8.27], [9.341, 2.633, 6.241], [5.925, 5.088, 10.658], [3.34, 4.625, 10.985], [2.081, 8.043, 5.546], [0.166, 2.857, 7.144], [4.703, 9.292, 6.136], [3.034, 3.885, 9.58], [6.062, 10.117, 6.648], [10.09, 9.16, 5.237], [9.755, 5.808, 12.241], [6.029, 2.026, 8.764], [0.174, 5.598, 13.572], [9.2, 10.286, 6.012], [0.813, 9.36, 9.375], [1.461, 3.806, 9.268], [0.312, 9.373, 10.896], [9.614, 5.577, 7.674], [10.183, 0.308, 11.261], [4.236, 1.584, 11.021], [9.789, 2.424, 9.688], [6.267, 6.156, 8.203], [2.59, 9.68, 13.976], [4.55, 5.86, 6.293], [3.565, 2.367, 9.765], [10.116, 6.56, 5.306], [7.469, 5.895, 5.987], [5.995, 3.833, 6.764], [8.076, 2.392, 7.221], [6.394, 0.587, 9.419], [4.208, 8.784, 12.017], [9.087, 5.544, 6.098], [9.132, 1.443, 10.804], [3.85, 4.76, 8.464], [9.666, 8.264, 11.197], [8.271, 0.507, 14.308], [6.036, 7.754, 10.386], [9.568, 6.675, 10.898], [6.465, 2.39, 7.246], [8.827, 2.252, 12.201], [0.312, 6.419, 9.856], [5.285, 6.28, 13.881], [6.412, 9.818, 19.977], [0.743, 0.441, 19.484], [4.435, 0.782, 21.612], [7.927, 2.044, 23.191], [0.708, 3.315, 16.884], [0.851, 6.879, 19.687], [4.728, 6.005, 19.308], [6.173, 3.195, 23.62], [2.32, 2.179, 19.293], [5.838, 10.647, 18.096], [9.673, 4.63, 22.089], [5.622, 1.697, 19.282], [4.434, 6.032, 21.607], [9.68, 0.754, 23.565], [0.924, 0.788, 21.608], [4.429, 7.292, 23.188], [7.181, 9.024, 15.313], [0.504, 1.348, 14.167], [9.683, 8.445, 23.618], [7.93, 8.76, 21.805], [4.432, 8.759, 21.8], [2.634, 10.137, 20.017], [2.551, 4.78, 19.977], [4.428, 2.044, 23.191], [6.628, 6.886, 19.415], [7.925, 8.625, 19.378], [2.504, 1.089, 15.816], [4.233, 2.838, 19.706], [9.921, 8.962, 15.196], [0.925, 2.045, 23.19], [8.1, 3.697, 18.102], [0.924, 3.512, 21.798], [0.926, 7.295, 23.185], [2.521, 5.115, 15.591], [6.114, 5.681, 15.144], [9.12, 2.342, 17.175], [6.184, 0.754, 23.563], [4.427, 3.506, 21.796], [2.676, 6.002, 23.55], [9.68, 9.882, 22.092], [7.923, 6.038, 21.608], [2.676, 4.625, 22.086], [7.924, 3.511, 21.8], [0.919, 6.035, 21.605], [8.356, 6.242, 17.339], [7.821, 0.696, 17.177], [1.64, 7.927, 15.912], [1.158, 10.05, 15.29], [4.2, 4.119, 18.177], [2.677, 8.442, 23.616], [9.099, 8.705, 17.53], [1.635, 3.093, 15.157], [0.748, 5.963, 17.947], [6.178, 6.003, 23.564], [10.266, 2.115, 18.964], [6.177, 8.444, 23.622], [10.125, 7.126, 16.63], [6.183, 9.878, 22.094], [7.935, 0.787, 21.61], [1.039, 3.744, 18.889], [8.068, 5.338, 19.226], [6.176, 4.629, 22.091], [4.858, 6.452, 17.359], [9.675, 3.196, 23.618], [2.677, 0.753, 23.558], [7.929, 7.292, 23.192], [2.676, 3.194, 23.616], [6.005, 4.511, 19.982], [9.412, 7.186, 19.697], [0.929, 8.762, 21.794], [9.674, 6.004, 23.56], [2.68, 9.878, 22.091], [3.775, 3.028, 14.93], [4.072, 7.169, 14.498], [9.979, 4.702, 19.916], [4.04, 9.681, 17.687], [2.932, 8.947, 18.752], [4.754, 5.004, 13.081], [5.259, 1.515, 16.686], [5.174, 0.452, 14.136], [9.331, 1.892, 13.856], [9.989, 6.096, 14.956], [10.317, 0.502, 16.681], [4.517, 4.625, 16.236], [8.774, 9.92, 16.261], [8.957, 2.89, 15.218], [6.628, 7.223, 16.573], [3.167, 0.777, 11.929], [6.753, 10.148, 14.022], [1.153, 8.829, 18.508], [9.618, 9.942, 19.978], [4.226, 1.346, 15.361], [3.08, 7.354, 19.48], [2.418, 6.746, 14.875], [1.521, 6.526, 13.389]]}, "run_times": ["melt and quench of 2 cells with the learned potential PET-MAD, 64 runs (167 atoms): 2,345 to 8,513 s each on 4 vCPUs (AMD EPYC, Intel Xeon).", "r²SCAN relaxation, 126 runs (167 atoms): 116 to 744 s each on 16 vCPUs (AMD EPYC, Intel Xeon).", "HSE06 single point, 4 runs (167 atoms): 436 to 985 s each on 16 vCPUs (AMD EPYC, Intel Xeon).", "r²SCAN relaxation (167 atoms): 988 s on 16 vCPUs (Intel Xeon)."]}